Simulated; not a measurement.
{"formula": "Ta3SiN4", "space_group": "Pm-3m", "property": "lattice thermal conductivity", "of": {"temperature_K": 300}, "method": {"name": "harmonic phonons by finite displacements in r²SCAN", "program": "Our DFT code for the forces and phonopy 4.13 for the interpolation, with our own scripts for the force constants and sums", "known_error": "In our tests of r²SCAN, 11 of 136 crystals with a measured structure had an imaginary mode, and in 7 crystals whose lowest mode was at 20i to 73i cm⁻¹, VASP's lay within 9 cm⁻¹ of it."}, "notes": ["The electrons are smeared by 0.15 eV, which weakens any anomaly that comes from the Fermi surface.", "In a metal an imaginary mode can depend on the functional: in our test on a compound without moments, one of about 70i cm⁻¹ in r²SCAN was a real 75 in PBEsol.", "The k-points can move a metal's low modes far: in our tests a denser mesh raised one by half in one metal, and made a large imaginary one real in another.", "The values leave out spin–orbit coupling."], "caution": "Some of these results are doubtful; see the notes after them.", "values": {"conductivity_W_per_m_K": null}, "structure": {"cell": {"a": 4.391}, "sites": [["Ta", "3c", 0, 0.5, 0.5], ["Si", "1a", 0, 0, 0], ["N", "1b", 0.5, 0.5, 0.5], ["N", "3d", 0.5, 0, 0]], "relaxed_in": "r²SCAN", "starting_structure": "an ordered model of a disordered alloy, made by putting other elements into a structure from the Materials Project or the Crystallography Open Database and relaxing it with the learned potential PET-OMat"}, "ground_state": {"method": "r²SCAN", "program": "our DFT code", "energy_above_hull_meV_per_atom": 782, "magnetic_order": "none"}, "notes_on_the_results": {"notes": ["No conductivity was calculated, since the Boltzmann equation needs every phonon to be real.", "The imaginary modes weren't calculated again with more k-points, although too few can make one where the bands are steep.", "There are imaginary modes at 5 of the 5 wavevectors that were calculated. The lowest calculated mode is 618i cm⁻¹ at R. It has 100% of its kinetic energy on N. N moves furthest. So the crystal, as calculated, would distort at 0 K."]}, "run_times": {"this_property": ["Our DFT code, r²SCAN single point (8 atoms, 1,024 k-points): 6 s on 4 vCPUs (AMD EPYC).", "Our DFT code, r²SCAN single point, 14 runs: from 13 s (8 atoms, 1,024 k-points) to 62 s (32 atoms, 256 k-points) on 16 vCPUs (AMD EPYC), summing to 6.8 min.", "phonopy, phonon spectrum and thermal properties from given force constants (8 atoms): 2 s on 4 vCPUs (Intel Xeon).", "phonopy, phonon density of states from given force constants (8 atoms): 1 s on 4 vCPUs (Intel Xeon).", "Together these used 1.8 vCPU-hours."]}}